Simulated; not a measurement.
{"formula": "BaWF6", "space_group": "C2/m", "property": "orbital make-up of the electronic states", "method": {"name": "r²SCAN+U (U = 3 eV on W), with Löwdin's projections of the states", "program": "our DFT code", "known_error": "In our tests on eleven compounds of Cr to Ni, VASP's U, which acts on other orbitals than our DFT code's, gave the d states 1 to 9 points more of the valence edge, in one made the lowest empty state another band's, and moved the d states' centre up by up to 0.4 eV and the anion's p down by up to 0.6 in the five where those were compared, while another choice of orbitals often changes a share by 10 to 60% of itself."}, "notes": ["Our DFT code projects the states on free atoms' orbitals, made orthogonal by Löwdin's method, and our own script averages over energy, so counts and shares are approximate.", "A shell's centre is the mean energy of the middle 80% of its filled states, over all its element's atoms, and its marks are the means around their 10% and 90% points. Its count includes its share of the bonds, so a formally empty shell has one too.", "What a shell has below the lowest energy that is counted, as in the 2s bands of N, O and F, is left out, so its count can be short.", "Energies are from the valence-band top, and states are counted down to −12 eV, or −17 for Ba 5p. A shell may have gaps between its marks, so its centre is a mean and needn't be a level. Weight in a distant band can pull a mark far out, and the centre too.", "The U lowers the filled states of the shell that it acts on and raises the empty ones, so these figures depend on its size.", "The shares of the highest filled and the lowest empty state are means over any states that are degenerate with them. Those within 0.3 eV can differ, since a flatter band nearby can outweigh that state.", "The rest of the states lies in shells that aren't named, such as most elements' outer s, or in no orbital, as between the atoms. Most metals' empty p shells aren't projected on, so their neighbours' counts and shares take in part of that weight.", "The empty d shell of Ba is projected on for the shares, and not for the counts.", "The d shell of Ba is wide enough to take in part of the neighbours' states, so its weight in the filled states can be too high.", "These states are calculated without spin–orbit coupling, which would split Ba 5p and W 5d.", "The remaining notes are on the crystal's structure and ground state.", "The gap in r²SCAN+U may be too narrow, but a U on Mo or W can also open a gap in a crystal that is really a metal.", "The magnetic orders were compared without spin–orbit coupling, which is strong on W, and can change which is lowest.", "r²SCAN+U can choose the wrong magnetic order, or give one to a crystal that really has none.", "With a U, an order of the d orbitals can distort a crystal far more than it really does."], "caution": "The crystal's structure or ground state is in some doubt; see the notes after the results.", "values": {"filled_shells": {"Ba 5p": {"electrons_per_atom": 6.0, "centre_eV": -11.62, "lower_mark_eV": -11.8, "upper_mark_eV": -10.6}, "W 5d": {"electrons_per_atom": 3.3, "centre_eV": -3.92, "lower_mark_eV": -6.9, "upper_mark_eV": 0.0}, "F 2p": {"electrons_per_atom": 5.6, "centre_eV": -4.86, "lower_mark_eV": -6.6, "upper_mark_eV": -3.7}}, "shares_within_0.3_eV_of_the_valence_band_top_percent": {"W 5d": 64, "F 2p": 33, "Ba 5d": 1, "the rest": 2}, "shares_within_0.3_eV_of_the_conduction_band_bottom_percent": {"W 5d": 78, "F 2p": 18, "Ba 5d": 1, "the rest": 3}, "shares_of_the_highest_filled_state_percent": {"W 5d": 65, "F 2p": 31, "Ba 5d": 2, "the rest": 2}, "shares_of_the_lowest_empty_state_percent": {"W 5d": 80, "F 2p": 17, "Ba 5d": 2, "the rest": 2}, "other_spins_edge_below_the_valence_band_top_eV": 3.17, "other_spins_edge_above_the_conduction_band_bottom_eV": 0.99, "top_and_bottom_have_opposite_spins": false}, "structure": {"cell": {"a": 6.744, "b": 7.621, "c": 4.789, "beta": 101.02}, "sites": [["Ba", "2a", 0, 0, 0], ["W", "2d", 0, 0.5, 0.5], ["F", "4i", 0.2111, 0, 0.5643], ["F", "8j", 0.1077, 0.3231, 0.7836]], "relaxed_in": "r²SCAN+U (U = 3 eV on W)", "starting_structure": "a calculated one, made by putting other elements into a structure from the Materials Project or the Crystallography Open Database and relaxing it with the learned potential PET-OMat"}, "ground_state": {"method": "r²SCAN+U", "program": "our DFT code", "energy_above_hull_meV_per_atom": 0, "magnetic_order": "ferromagnetic", "kind_of_order_is_decided_in_this_method": false}, "notes_on_the_results": {"notes": ["The highest energy at which Ba 5p holds most of the states is −11.45 eV, and the next band begins 4.10 eV above that.", "The remaining notes are on the crystal's structure and ground state.", "The crystal's relaxation began in space group R-3m with 8 atoms in the primitive cell, and didn't keep that symmetry.", "Learned potentials relaxed some other structures of this formula and put them higher, and DFT didn't calculate them, so one may still be lower.", "The lowest calculated mixture of competing phases rests on the fitted energy of W, with which that metal's compounds are usually off by 0.1 eV for each of its atoms, and seldom by over 0.3. Alloys and other metal-rich compounds of W are left out in r²SCAN+U, and one of them might lower the mixture.", "The magnetic order is undecided, since the lowest states are too close to rank with confidence.", "The gap depends on the order: in r²SCAN+U and on the same k-points, another state, with opposed spins and no net moment, has a gap that is 0.05 eV wider.", "The electrons with a U may settle in several states, and this is the lowest that a search found in this cell."]}, "run_times": {"this_property": ["Our DFT code, r²SCAN+U single point with density of states, 2 runs (8 atoms, 150 k-points, 1,452-point k-mesh for the density of states, spin-polarised): 23 to 45 s each on 16 vCPUs (AMD EPYC).", "Of these, the runs added for the analysis of the shells (methods run: r²SCAN+U) used 12 vCPU-minutes.", "Of these, the runs added for the analysis of the band edges (methods run: r²SCAN+U) used 6.1 vCPU-minutes.", "A calculation may also rest on runs that weren't added for it."]}}